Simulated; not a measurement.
{"formula": "Sr11Sb10", "space_group": "I4/mmm", "property": "magnetic ground state among collinear orders", "method": {"name": "r²SCAN+rVV10", "program": "dft", "known_error": "On metals with no moment on V to Ni or in an f shell in our tests, it told rightly whether a magnet has a net moment or is an antiferromagnet in 4 of 7, gave moments to 7 of 18 that have no magnetic order, and made weak magnets' moments several times too large. Its competing phases and elements may have used any of our builds. Put on one zero, their energies agreed within 0.13 meV per atom in nine of ten, but about one magnetic run in fifty ended in another state."}, "notes": ["The moments are spins alone, and a site's is that within a sphere whose radius is about 0.4 of its atom's shortest bond.", "A label such as Sb3 counts that element's sites, in the structure's order.", "The values with spin–orbit coupling rest on a further run, with no atom moved and the spins started along c. All the others leave it out.", "The polarisation is averaged over about 0.1 eV.", "A real form can lie above another if it is made at high pressure or temperature. DFT can also misrank two forms, as r²SCAN puts rutile above anatase, and hcp Co above bcc."], "caution": "Some of these results are doubtful; see the notes after them.", "values": {"magnetic_order": "ferromagnetic", "kind_of_order_is_decided_in_this_method": false, "net_moment_μB_per_formula_unit": 0.84, "magnetisation_T": 0.014, "site_moments_μB": {"Sb3": 0.13}, "spin_polarisation_at_fermi_level_percent": 29, "with_spin_orbit": {"net_spin_moment_μB_per_formula_unit": 0.82}, "without_it_on_the_same_k_points": {"net_spin_moment_μB_per_formula_unit": 0.94}, "list_of_orders": [{"order": "parallel spins", "energy_meV_per_magnetic_atom": 0}, {"order": "no moments", "energy_meV_per_magnetic_atom": 25}]}, "structure": {"cell": {"a": 12.534, "c": 18.165}, "sites": [["Sr", "4e", 0, 0, 0.3379], ["Sr", "8h", 0.1681, 0.1681, 0], ["Sr", "16n", 0, 0.2518, 0.1886], ["Sr", "16n", 0, 0.3354, 0.3961], ["Sb", "4d", 0, 0.5, 0.25], ["Sb", "4e", 0, 0, 0.1248], ["Sb", "8h", 0.3818, 0.3818, 0], ["Sb", "8i", 0.3512, 0, 0], ["Sb", "16m", 0.2092, 0.2092, 0.3205]], "relaxed_in": "r²SCAN+rVV10", "starting_structure": "a measured one from the Crystallography Open Database"}, "ground_state": {"method": "r²SCAN+rVV10", "program": "dft", "energy_above_hull_meV_per_atom": 14}, "notes_on_the_results": {"notes": ["By their coarse meshes of k-points, the list's energies can be several meV off.", "Another structure of this formula, one built by analogy with a form of Ba₁₁Sb₁₀, in space group Immm, lies 13 meV per atom below the crystal.", "The magnetic order is undecided, since a rougher run with opposed spins, which are slight within the atomic spheres, ended near or below parallel spins and wasn't followed up. The values are for the lowest of the other states. DFT often gives a metal weak moments that the real one lacks, so this one's may not be real.", "No state is clearly lower than this one, of those found from five collinear starts. The list's distances and energies, per magnetic atom, are from rougher runs with fewer k-points, on the structure relaxed from parallel spins. With the full k-points, and relaxed only where that promised a gain, the best other state lies 16.3 meV per magnetic atom higher. One rougher run, whose opposed spins are slight within the atomic spheres, ended 0.4 meV per magnetic atom above parallel spins, and isn't counted among the other states. So parallel spins may lead by less or not at all. The atoms that count as magnetic here are 1/5 of the Sb."]}}